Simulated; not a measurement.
{"formula": "La2NiPt6B", "space_group": "R-3m", "property": "magnetic moments under pressure", "method": {"name": "r²SCAN, from cells of slightly less and more volume with the shape and atoms relaxed, at 0 K", "program": "dft", "known_error": "In our tests of r²SCAN on three strongly magnetic metals, the net moment's fall with pressure was within 12% of the measured one in two of them, but three times too small in YFe₂, and in 29 crystals whose d ln m/d ln V was 1 or more, another meta-GGA found no magnetic order in half, and typically differed by a factor of two in the rest."}, "notes": ["The values leave out spin–orbit coupling.", "The remaining notes are on the crystal's structure and ground state.", "r²SCAN can give a metal moments that are too large, or that the real one lacks, and can choose the wrong order."], "caution": "The crystal's structure or ground state is in some doubt; see the notes after the results.", "values": {"log_moment_slope_with_log_volume": 1.85, "hydrostatic_bulk_modulus_GPa": 155}, "structure": {"cell": {"a": 5.687, "c": 19.418}, "sites": [["La", "6c", 0, 0, 0.2879], ["Ni", "3a", 0, 0, 0], ["Pt", "18h", 0.1584, 0.8416, 0.1044], ["B", "3b", 0, 0, 0.5]], "relaxed_in": "r²SCAN", "starting_structure": "a calculated one from the Alexandria database"}, "ground_state": {"method": "r²SCAN", "program": "dft", "energy_above_hull_meV_per_atom": 50, "magnetic_order": "antiferromagnetic", "kind_of_order_is_decided_in_this_method": false}, "notes_on_the_results": {"notes": ["With 2% less and more volume (steps of 0.02 in ln V), and the shape and atoms relaxed, in the same magnetic order, the pressure changes by +3.25 and −2.94 GPa, which is a bulk modulus of 155 GPa. Each 1% of volume changes a by 0.27% and c by 0.46%.", "The integral of the spin density's size, which is 0.14 μB per atom, changes by −3.92% when squeezed and by +3.49% when stretched, so d ln m/d ln V is 1.85.", "The remaining notes are on the crystal's structure and ground state.", "The magnetic order is undecided, since the lowest states are too close to rank with confidence.", "Against the structure on which the magnetic orders were first compared, the lowest one's relaxation strains the crystal by up to 1.3%."]}, "run_times": {"this_property": ["r²SCAN relaxation in a fixed cell, 5 runs (20 atoms, 338 k-points, spin-polarised): from 52 s (2 steps) to 4.1 min (4 steps) on 16 vCPUs, summing to 8.6 min."]}}